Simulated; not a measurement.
{"formula": "MgAu5Zn4", "space_group": "P4/mmm", "property": "Mössbauer parameters", "of": {"nucleus": "197Au"}, "method": {"name": "r²SCAN", "program": "dft", "known_error": "Those of linear gold(I) were 11 to 38% too small, and those of square-planar gold(III) up to 1.9 mm/s off, most of all where the measured one is near zero."}, "notes": ["Spin–orbit coupling is left out, which can move the gradients at and beside Au. In our tests it moved some heavy elements' by next to nothing, and Bi's in Bi₂Se₃ by over half.", "The line was fitted to shifts from −1.47 to +2.45 mm/s, so one outside that range may be further off."], "caution": "Some of these results are doubtful; see the notes after them.", "structure": {"cell": {"a": 3.165, "c": 15.959}, "sites": [["Mg", "1a", 0, 0, 0], ["Au", "1d", 0.5, 0.5, 0.5], ["Au", "2h", 0.5, 0.5, 0.1087], ["Au", "2h", 0.5, 0.5, 0.3039], ["Zn", "2g", 0, 0, 0.2061], ["Zn", "2g", 0, 0, 0.4015]], "relaxed_in": "r²SCAN", "starting_structure": "a calculated one from the Alexandria database"}, "values": {"sites": {"Au1": {"isomer_shift_mm_per_s": null, "quadrupole_splitting_mm_per_s": -0.08, "Vzz_1e21_V_per_m2": -0.75, "asymmetry": 0, "Vzz_axis": "along c"}, "Au2": {"isomer_shift_mm_per_s": null, "quadrupole_splitting_mm_per_s": 0.16, "Vzz_1e21_V_per_m2": 1.52, "asymmetry": 0, "Vzz_axis": "along c"}, "Au3": {"isomer_shift_mm_per_s": null, "quadrupole_splitting_mm_per_s": -0.1, "Vzz_1e21_V_per_m2": -0.93, "asymmetry": 0, "Vzz_axis": "along c"}}}, "ground_state": {"method": "r²SCAN", "program": "dft", "energy_above_hull_meV_per_atom": 10, "magnetic_order": "none"}, "notes_on_the_results": {"notes": ["The parameters are for atoms at rest. Velocities are for the γ ray of 77.3 keV. The splitting has the sign of eQVzz, for the ground level's tabulated quadrupole moment Q of +547 mb (Stone, IAEA, INDC(NDS)-0833, 2021). A site's number counts its element's sites in the structure's order.", "At Au1 the isomer shift comes out as +1.95 mm/s.", "At Au1, a coarser mesh of k-points changes the quadrupole splitting by 0.02 mm/s.", "At Au2 the isomer shift comes out as +3.08 mm/s.", "At Au2, a coarser mesh of k-points changes the quadrupole splitting by 0.03 mm/s.", "At Au3 the isomer shift comes out as +1.99 mm/s.", "At Au3, a coarser mesh of k-points changes the quadrupole splitting by 0.01 mm/s.", "By Löwdin's projections in the DFT code, Au1's d orbitals hold 9.79 electrons, and dxy + dx²−y² − (dxz + dyz)/2 − dz² is 0.00, with z along the axis of Vzz; Au2's d orbitals hold 9.81 electrons, and dxy + dx²−y² − (dxz + dyz)/2 − dz² is 0.00, with z along the axis of Vzz; Au3's d orbitals hold 9.79 electrons, and dxy + dx²−y² − (dxz + dyz)/2 − dz² is 0.00, with z along the axis of Vzz. These counts move charge from anions to cations, so they compare only between sites with like neighbours, and to about 0.03 electron. A positive imbalance makes Vzz more positive, but uneven p orbitals, which aren't counted, often outweigh it.", "The isomer shift is against a source in Pt, from the density at the nucleus by a straight line that is fitted to the measured shifts of 12 sites. It misses those by nearly a fifth of their range, so the shift isn't given as a value."]}, "run_times": {"this_property": ["r²SCAN single point with electric field gradients (10 atoms, 2,592 k-points): 55 s on 4 vCPUs (Intel Xeon).", "r²SCAN single point with electric field gradients on a coarser k-mesh as a check (10 atoms, 1,176 k-points): 21 s on 4 vCPUs (Intel Xeon).", "r²SCAN single point (10 atoms, 576 k-points): 30 s on 4 vCPUs (AMD EPYC).", "Together these used 7.1 vCPU-minutes."]}}